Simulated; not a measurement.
{"formula": "CdCN2", "space_group": "R-3m", "property": "point defect", "of": {"defect": "Li on Cd's site"}, "method": {"name": "r²SCAN supercell at one k-point, searched from several starting structures in PBEsol, corrected for its size, and set against HSE06's band edges", "program": "VASP 6.6.1, with our DFT code for the band edges and the permittivity, and pydefect 0.10.1 for the correction", "known_error": "Twenty-four acceptors' levels were 0.26 eV from measured ones on average, and mostly too deep; formation energies were 0.5 eV off for Schottky and Frenkel pairs, nearly all in halides, and a like calculation of neutral oxygen vacancies was 0.8 eV off."}, "notes": ["Charges from +1 to −1 were calculated, in a supercell of 64 atoms whose images lie 9.5 Å apart. There, at one mean-value k-point, away from Γ, VASP relaxed five defect structures with PBEsol, and then, with r²SCAN, the best at each charge that the defect held. A relaxation stops, often at its first step in the second functional, once it is predicted to gain under 4 meV more in the first or 8 meV in the second, and that gain is counted. One that runs out of steps may have up to 50 meV left. The size correction (after Kumagai and Oba) uses a static permittivity of 8.1 to 16.9 by axis.", "The remaining notes are on the crystal's structure and ground state.", "The gap in r²SCAN is typically 20 to 30% too narrow, by our tests."], "caution": "Some of these results are doubtful; see the notes after them.", "values": {"host_band_gap_eV": 3.63, "stable_charges": [0, -1], "transition_levels": [{"charges": "0/-1", "above_valence_band_eV": 0.09, "below_conduction_band_eV": 3.54, "kind": "shallow acceptor"}], "formation_energy_with_fermi_level_at_valence_band_top_eV": {"0": 2.03, "-1": 2.12}, "formation_energy_with_fermi_level_in_mid_gap_eV": 0.31, "growth_for_these_energies": {"chemical_potentials_from_elements_at_0_K_eV": {"Li": -1.87, "Cd": 0.0}, "in_equilibrium_with": ["elemental C", "elemental Cd", "solid Li₂CN₂ from the Materials Project"]}}, "structure": {"cell": {"a": 3.547, "c": 14.549}, "sites": [["Cd", "3a", 0, 0, 0], ["C", "3b", 0, 0, 0.5], ["N", "6c", 0, 0, 0.4156]], "relaxed_in": "r²SCAN", "starting_structure": "a measured one from the Crystallography Open Database"}, "ground_state": {"method": "r²SCAN", "program": "our DFT code", "energy_above_hull_meV_per_atom": 0, "magnetic_order": "none"}, "notes_on_the_results": {"notes": ["Aligned by the mean electrostatic potential, HSE06's valence-band top lies 0.48 eV below r²SCAN's, and its conduction-band bottom 0.36 eV above r²SCAN's, whose gap is 2.79 eV with the supercell's settings. Unless it is said below, a deep level stays put while those edges move, so its depth changes by that edge's shift.", "The level (0/−1) is shallow: no deeper state of its hole was found by a search that began in PBEsol, and a hydrogen-like model with a calculated band mass of 0.71 free-electron masses binds it by roughly 0.09 eV.", "At a charge of −1, it has 6 N at 2.33 to 2.42 Å, where Cd had 6 N at 2.37 Å.", "By these energies the crystal can't form from N₂ at 1000 K and 1 bar (−1.03 eV for N), so the growth that needs the least of that gas is taken, whether or not it is the best.", "With the Fermi level less than 1.51 eV below the conduction-band bottom its energy is below zero, so it would form until it had pushed the Fermi level back.", "Only the nearest neighbours are listed, so longer bonds may be left out. HSE06 often makes so wide a gap too narrow, by a few tenths of an eV or, in the widest, by over 2 eV, so levels may lie further from one edge or both than is given, and one just inside the true gap may be missed. The edges' error also passes into the formation energies of charged states, and of those with a shallow or localised carrier."]}, "run_times": {"this_property": ["Our DFT code, r²SCAN single point (4 atoms, 196 k-points): 4 s on 4 vCPUs (AMD EPYC).", "Our DFT code, HSE06 single point with band energies (4 atoms, 196 k-points, bands at 2 k-points): 13 s on 16 vCPUs (AMD EPYC).", "Our DFT code, r²SCAN single point with band energies (4 atoms, 320 k-points, bands at 4 k-points): 4 s on 4 vCPUs (AMD EPYC).", "Our DFT code, r²SCAN DFPT Γ-point phonons, permittivity and Born charges with their ground state (4 atoms, 320 k-points, further k-points of its own for the field's response): 14 s on 4 vCPUs (AMD EPYC).", "pydefect, finite-size charge corrections, 4 runs: 2 to 3 s each on 4 vCPUs, summing to 10 s.", "Its runs, timed or not, include those on the perfect crystal, and any on an element, but not those behind its hull of competing phases."]}}